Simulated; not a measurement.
{"formula": "HfZrCr4", "space_group": "F222", "property": "relaxed structure and formation energy", "method": {"name": "r²SCAN", "program": "dft", "known_error": "On magnetic metals in our tests, it missed measured formation enthalpies by 0.08 eV per atom and volumes by 2% on average. Its competing phases and elements may have used one too. Put on one zero, their energies agreed within 0.13 meV per atom in nine of ten, but about one magnetic run in fifty ended in another state."}, "notes": ["A learned potential took the relaxation's first steps, and DFT finished it. No distortion of lower symmetry was looked for, except any that an order of spins or orbitals brings, so the crystal may be unstable against one.", "The values with spin–orbit coupling rest on a further run, with no atom moved and the spins started along c. All the others leave it out.", "The hull is built from a list of measured and predicted phases of these elements, in the same method. Most of those were relaxed by a learned potential and then loosely by DFT, which in a few left the potential's cell as it was.", "In our tests the cohesive energies of 22 transition metals missed by 0.4 eV per atom on average, and a compound carries its elements' errors in proportion.", "The states at the Fermi level are averaged over about 0.1 eV.", "r²SCAN puts the magnetic metals Cr, Fe and Co too low in energy beside many of their compounds, so one that has been made can seem unstable, most of all where that element is among its competing phases. In our tests, the formation energies of CoSb, Co₂P, Zr₂Co, HfCo₂, FeGe, FeSi and Cr₃Si lay about 0.1 to 0.2 eV per atom above measured ones, but those of Pt's alloys with Cr or Fe (CrPt₃, FePt, FePt₃ and Fe₃Pt) lay about as far below.", "r²SCAN can give a metal moments that are too large, or that the real one lacks, and can choose the wrong order."], "structure": {"cell": {"a": 7.17, "b": 7.187, "c": 7.531}, "sites": [["Hf", "4a", 0, 0, 0], ["Zr", "4c", 0.25, 0.25, 0.25], ["Cr", "16k", 0.1218, 0.1286, 0.625]], "relaxed_in": "r²SCAN", "before_relaxation": {"source": "a calculated one from the Open Quantum Materials Database", "space_group": "F-43m", "cell": {"a": 7.085}, "sites": [["Hf", "4a", 0, 0, 0], ["Zr", "4c", 0.25, 0.25, 0.25], ["Cr", "16e", 0.6251, 0.6251, 0.6251]]}}, "values": {"formation_energy_eV_per_atom": 0.105, "energy_above_hull_meV_per_atom": 112, "cohesive_energy_eV_per_atom": 4.23, "band_gap_eV": 0.0, "states_at_fermi_level_per_eV_per_atom": 0.47, "unenhanced_sommerfeld_coefficient_mJ_per_K2_per_mol_of_atoms": 1.11, "density_g_per_cm3": 8.18, "volume_Å3_per_atom": 16.17, "magnetic_order": "antiferromagnetic", "kind_of_order_is_decided_in_this_method": true, "net_moment_μB_per_formula_unit": 0.0, "formation_energy_with_spin_orbit_eV_per_atom": 0.103, "band_gap_with_spin_orbit_eV": 0.0, "states_at_fermi_level_with_spin_orbit_per_eV_per_atom": 0.51, "dimensions_of_bonding": 3, "is_polar": false, "nearest_neighbours_Å": {"Cr–Cr": 2.53, "Hf–Cr": 2.96, "Zr–Cr": 2.96}, "neighbours": {"Hf": "12 Cr (4 at 2.96, 4 at 3.02 and 4 at 3.10 Å) and 4 Zr at 3.16 Å", "Zr": "12 Cr (4 at 2.96, 4 at 3.02 and 4 at 3.10 Å) and 4 Hf at 3.16 Å", "Cr": "6 Cr at 2.53 to 2.64 Å, 3 Zr (1 at 2.96, 1 at 3.02 and 1 at 3.10 Å) and 3 Hf (1 at 2.96, 1 at 3.02 and 1 at 3.10 Å) [icosahedron]"}, "lowest_mixture_of_other_formulas": [{"formula": "Cr", "share_of_atoms": 0.667}, {"formula": "HfZr2", "space_group": "P6/mmm", "share_of_atoms": 0.25, "formation_energy_eV_per_atom": -0.03, "structure_is_from": "OQMD"}, {"formula": "Hf", "share_of_atoms": 0.083}], "energy_above_that_mixture_meV_per_atom": 112}, "notes_on_the_results": {"notes": ["The crystal's structure is within 0.1 Å of space group I-4m2.", "The crystal's relaxation began in space group F-43m with 6 atoms in the primitive cell, and didn't keep that symmetry.", "The formation energy is relative to hcp Hf, ω-Zr (lower in r²SCAN than its usual form) and antiferromagnetic bcc Cr.", "No other structure of this formula was found to lie lower."]}, "run_times": {"relaxation_and_ground_state": ["The learned potential PET-OMat, first guess at the structure, which DFT may not use (6 atoms): 11 s on 4 vCPUs (AMD EPYC).", "r²SCAN single point, 25 runs: from 6 s (6 atoms, 7×7×7 k-mesh, light settings) to 75 s (12 atoms, 216 k-points, spin-polarised, light settings) on 4 vCPUs (AMD EPYC), summing to 13 min.", "r²SCAN single point, 3 runs (12 atoms, spin-polarised): from 19 s (216 k-points, light settings) to 44 s (512 k-points) on 16 vCPUs (AMD EPYC), summing to 97 s.", "r²SCAN relaxation, 2 runs (6 atoms): 10 s (432 k-points, 4 steps) and 17 s (7×7×7 k-mesh, 5 steps) on 4 vCPUs (AMD EPYC).", "r²SCAN relaxation, 3 runs (12 atoms, spin-polarised): from 27 s (192 k-points, 3 steps) to 79 s (216 k-points, 8 steps) on 16 vCPUs (AMD EPYC), summing to 2.6 min.", "r²SCAN single point, 3 runs (spin-polarised, light settings): from 17 s (6 atoms, 7×7×7 k-mesh) to 3.1 min (12 atoms, 256 k-points) on 4 vCPUs (AMD EPYC), summing to 3.8 min.", "r²SCAN single point with band energies (12 atoms, 500 k-points, bands at 197 k-points, spin-polarised): 80 s on 16 vCPUs (AMD EPYC).", "r²SCAN single point with density of states (12 atoms, 108 k-points, 864-point k-mesh for the density of states, spin-polarised): 34 s on 16 vCPUs (AMD EPYC).", "r²SCAN+SOC single point with density of states (12 atoms, 108 k-points, 864-point k-mesh for the density of states): 6.5 min on 16 vCPUs (AMD EPYC).", "Together these used 4.5 vCPU-hours."]}}